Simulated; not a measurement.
{"formula": "Sr5In", "space_group": "C2/m", "property": "magnetic ground state among collinear orders", "method": {"name": "r²SCAN", "program": "dft", "known_error": "On metals with no moment on V to Ni or in an f shell in our tests, it told rightly whether a magnet has a net moment or is an antiferromagnet in 4 of 7, gave moments to 7 of 18 that have no magnetic order, and made weak magnets' moments several times too large. Its competing phases and elements may have used any of our builds. Put on one zero, their energies agreed within 0.13 meV per atom in nine of ten, but about one magnetic run in fifty ended in another state."}, "notes": ["The moments are spins alone, and a site's is that within a sphere whose radius is about 0.4 of its atom's shortest bond.", "A label such as Sr1 counts that element's sites, in the structure's order."], "caution": "Some of these results are doubtful; see the notes after them.", "structure": {"cell": {"a": 14.528, "b": 4.253, "c": 10.267, "beta": 113.23}, "sites": [["Sr", "2a", 0, 0, 0], ["Sr", "4i", 0.3341, 0, 0.2201], ["Sr", "4i", 0.3684, 0, 0.6295], ["In", "2c", 0, 0, 0.5]], "relaxed_in": "r²SCAN", "starting_structure": "a calculated one from the Alexandria database"}, "values": {"magnetic_order": "antiferromagnetic", "kind_of_order_is_decided_in_this_method": true, "net_moment_μB_per_formula_unit": 0.0, "site_moments_μB": {"Sr1": [0.1, -0.1], "Sr3": [0.06, -0.06]}}, "ground_state": {"method": "r²SCAN", "program": "dft", "energy_above_hull_meV_per_atom": 44}, "notes_on_the_results": {"notes": ["By their coarse meshes of k-points, the list's energies can be several meV off.", "Spins are parallel out to 4.25 Å, and opposed in all of the Sr3–Sr3 pairs at 5.45 Å and in none of the Sr1–Sr3 pairs at 6.57 Å. Only some starts reach its moments, and DFT often gives such a metal moments that the real one lacks, so this one's may not be real.", "This is the lowest state found from seven collinear starts. The list's distances and energies, per magnetic atom, are from rougher runs with fewer k-points, on the structure relaxed from parallel spins. With the two compared states relaxed and with the full k-points, this state lies 19.5 meV per magnetic atom below parallel spins. Most of the moment lies outside the spheres of the atoms that count as magnetic, so these energies aren't couplings between those atoms' spins. The atoms that count as magnetic here are 3/5 of the Sr."]}}